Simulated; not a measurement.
{"formula": "Kr", "space_group": "Fm-3m", "property": "effective masses", "method": {"name": "r²SCAN+rVV10 without spin–orbit coupling or phonons, as the bare bands' conductivity masses, averaged over each edge's carriers at 300 K", "program": "The DFT code and BoltzTraP2 26.3.1"}, "notes": ["The distance to the next band is the least at one k-point, among the states within 0.1 eV of the edge.", "Spin–orbit coupling splits a degenerate valence top, and in our tests on nine cubic crystals made the holes' density-of-states mass 1.8 times lighter.", "The remaining notes are on the crystal's structure and ground state.", "In a crystal of molecules, the gap in r²SCAN+rVV10 was typically 35 to 45% narrower than by G₀W₀ in our tests."], "caution": "Some of these results are doubtful; see the notes after them.", "values": {"electron_mass_mₑ": 0.45, "electron_density_of_states_mass_mₑ": 0.45, "effective_density_of_conduction_states_at_300_K_per_cm3": 7.6e+18, "conduction_bottom_at": "Γ", "distance_to_the_next_conduction_band_eV": "over 5", "hole_mass_mₑ": 3.7, "hole_density_of_states_mass_mₑ": 11, "effective_density_of_valence_states_at_300_K_per_cm3": 9.5e+20, "valence_top_at": "Γ", "distance_to_the_next_valence_band_eV": 0.0}, "measured": ["Measured: electron mass 0.5 m_e (solid, from Wannier series of methyl iodide impurity, impurity absorption spectra)."], "structure": {"cell": {"a": 5.577}, "sites": [["Kr", "4a", 0, 0, 0]], "relaxed_in": "r²SCAN+rVV10", "starting_structure": "a measured one from the Crystallography Open Database"}, "ground_state": {"method": "r²SCAN+rVV10", "program": "dft", "energy_above_hull_meV_per_atom": 0, "magnetic_order": "none"}, "notes_on_the_results": {"notes": ["Electrons, whose edge lies at Γ: 0.45 mₑ in all directions. Their density-of-states mass, with all bands and valleys, is 0.45 mₑ. At the edge's own wavevector, the next band lies 6.62 eV higher. Among the states within 0.1 eV of the edge, that vertical distance falls to about 6.36 eV.", "Three bands meet at the valence top, to within 5 meV.", "The remaining notes are on the crystal's structure and ground state.", "Its volume ends 7% smaller than in the measured structure from which it began. The calculation leaves out thermal and zero-point expansion."], "on_the_method": {"known_error": "We have no test on crystals of molecules or on bands as narrow as its holes', whose masses depend strongly on the functional, and whose real carriers often hop as small polarons."}}, "run_times": {"this_property": ["r²SCAN+rVV10 single point with band energies, 5 runs (1 atom, 6×6×6 k-mesh): from 4 s (bands at 56 k-points) to 5 s (bands at 320 k-points) on 4 vCPUs (AMD EPYC), summing to 22 s.", "BoltzTraP2, band interpolation and Boltzmann transport (1 atom, 4 bands, 355 irreducible k-points): 10 s on 4 vCPUs (Intel Xeon).", "Together these used 2.1 vCPU-minutes."]}}